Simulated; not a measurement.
{"formula": "Y3RhN", "space_group": "Cmcm", "property": "relaxed structure and formation energy", "method": {"name": "r²SCAN", "program": "dft", "known_error": "On compounds other than oxides and halides in our tests, it missed measured formation enthalpies by 0.06 eV per atom and volumes by 1.6% on average. Its competing phases and elements may have used any of our builds. Put on one zero, their energies agreed within 0.13 meV per atom in nine of ten, but about one magnetic run in fifty ended in another state."}, "notes": ["A learned potential took the relaxation's first steps, and DFT finished it. No distortion of lower symmetry was looked for, except any that an order of spins or orbitals brings, so the crystal may be unstable against one.", "In our tests the cohesive energies of 22 transition metals missed by 0.4 eV per atom on average, and a compound carries its elements' errors in proportion.", "The states at the Fermi level are averaged over about 0.1 eV.", "A label such as Y1 counts that element's sites, in the structure's order.", "The formation energy is relative to hcp Y (ferromagnetic in r²SCAN, unlike the real metal; the moments lower that metal by about 40 meV per Y atom), fcc Rh and N₂ molecules.", "Our list of phases has no other structure of this formula, so none was compared."], "values": {"formation_energy_eV_per_atom": -1.075, "energy_above_hull_meV_per_atom": 109, "cohesive_energy_eV_per_atom": 5.59, "band_gap_eV": 0.0, "states_at_fermi_level_per_eV_per_atom": 0.38, "unenhanced_sommerfeld_coefficient_mJ_per_K2_per_mol_of_atoms": 0.91, "density_g_per_cm3": 6.25, "volume_Å3_per_atom": 20.38, "magnetic_order": "antiferromagnetic", "kind_of_order_is_decided_in_this_method": true, "net_moment_μB_per_formula_unit": 0.0, "dimensions_of_bonding": 3, "is_polar": false, "nearest_neighbours_Å": {"Y–N": 2.43, "Y–Rh": 2.82}, "neighbours": {"Y1": "2 N at 2.43 Å (141° apart), 2 Rh at 2.82 Å and 10 Y (4 at 3.46, 4 at 3.47 and 2 at 3.60 Å)", "Y2": "2 N at 2.47 Å (93° apart), 3 Rh (2 at 2.97 and 1 at 3.15 Å) and 10 Y at 3.39 to 3.64 Å", "Rh": "8 Y (2 at 2.82, 4 at 2.97 and 2 at 3.15 Å)", "N": "6 Y (2 at 2.43 and 4 at 2.47 Å) [NY₆ octahedron, angles 87 to 93°]"}, "shortest_distances_of_other_pairs_Å": {"Rh–Rh": 3.6}, "lowest_mixture_of_other_formulas": [{"formula": "YN", "space_group": "Fm-3m", "share_of_atoms": 0.4, "formation_energy_eV_per_atom": -1.959, "structure_is_from": "the Materials Project"}, {"formula": "Y5Rh3", "space_group": "P4/ncc", "share_of_atoms": 0.32, "formation_energy_eV_per_atom": -0.737, "structure_is_by_analogy": true}, {"formula": "Y5Rh2", "space_group": "C2/c", "share_of_atoms": 0.28, "formation_energy_eV_per_atom": -0.586, "structure_is_by_analogy": true}], "energy_above_that_mixture_meV_per_atom": 109}, "structure": {"cell": {"a": 3.604, "b": 12.341, "c": 9.165}, "sites": [["Y", "4c", 0, 0.0648, 0.25], ["Y", "8f", 0, 0.3701, 0.0601], ["Rh", "4c", 0, 0.7405, 0.25], ["N", "4a", 0, 0, 0]], "relaxed_in": "r²SCAN", "before_relaxation": {"source": "a calculated one from the Alexandria database", "space_group": "Cmcm", "cell": {"a": 3.62, "b": 12.41, "c": 9.177}, "sites": [["Y", "4c", 0, 0.0628, 0.25], ["Y", "8f", 0, 0.3698, 0.0581], ["Rh", "4c", 0, 0.7417, 0.25], ["N", "4a", 0, 0, 0]]}}, "notes_on_the_results": {"notes": ["The hull is built from a list of measured and predicted phases of these elements, in the same method. Most of those were relaxed by a learned potential and then loosely by DFT, which in a few left the potential's cell as it was. Unlike the crystal, the competing phases and elements weren't searched for opposed orders of spins that no one atom holds, which could lower some of them.", "Each spin is spread over several atoms or lies between them. The spin density's absolute value adds up to 1.46 μB per formula unit, and the moments within atomic spheres, without their signs, to 0.32. The state that counts as parallel spins has a net moment of 0.29 μB per formula unit, though part of that state's own spin density is opposed, so that its absolute value adds up to 0.98. DFT often gives a metal weak moments that the real one lacks, so this one's may not be real."]}, "run_times": {"relaxation_and_ground_state": ["The learned potential PET-MAD, first guess at the structure, which DFT may not use (10 atoms): 14 s on 4 vCPUs (AMD EPYC).", "r²SCAN single point, 8 runs (10 atoms): from 8 s (160 k-points, light settings) to 79 s (160 k-points, spin-polarised, light settings) on 4 vCPUs (Intel Xeon), summing to 4.7 min.", "r²SCAN single point, 4 runs (spin-polarised): from 16 s (10 atoms, 432 k-points) to 89 s (20 atoms, 96 k-points, light settings) on 16 vCPUs, summing to 3.0 min.", "r²SCAN relaxation, 2 runs (10 atoms, 180 k-points): 10 s (5 steps) and 23 s (spin-polarised, 6 steps) on 16 vCPUs (AMD EPYC).", "r²SCAN single point, 17 runs (spin-polarised): from 41 s (20 atoms, 48 k-points, light settings) to 3.0 min (20 atoms, 216 k-points) on 4 vCPUs (Intel Xeon), summing to 30 min.", "r²SCAN relaxation (20 atoms, 216 k-points, spin-polarised, 5 steps): 65 s on 16 vCPUs (Intel Xeon).", "r²SCAN single point with band energies (20 atoms, 216 k-points, bands at 132 k-points, spin-polarised): 65 s on 16 vCPUs (Intel Xeon).", "Together these used 3.8 vCPU-hours."]}}